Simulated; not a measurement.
{"formula": "NaTlMnBr4", "space_group": "P2_1/m", "property": "effective masses", "method": {"name": "r²SCAN+U+rVV10 without spin–orbit coupling or phonons, as the bare bands' conductivity masses, averaged over each edge's carriers at 300 K", "program": "The DFT code and BoltzTraP2 26.3.1", "known_error": "We have no test on magnets, whose masses depend strongly on the functional and the U."}, "notes": ["A carrier's mass is the harmonic mean over directions.", "The distance to the next band is the least at one k-point, among the states within 0.1 eV of the edge.", "The masses are averaged over magnetic domains.", "Spin–orbit coupling on its heavy atoms can change the masses markedly.", "The moments are held in their order, which a real crystal may have lost at 300 K. Another order, even of nearly the same energy, can halve or double a heavy mass.", "These masses can depend strongly on the U, and with the same U two codes differed by a quarter in one of our tests. Real carriers in such a crystal may hop as small polarons, which are left out.", "The remaining notes are on the crystal's structure and ground state.", "In our tests on five chlorides and bromides, the gap in r²SCAN with a U was up to 1.5 eV too narrow.", "With spin–orbit coupling a gap in r²SCAN+U+rVV10 is usually too narrow, so it needn't be nearer the real one than the gap without.", "r²SCAN+U+rVV10 can choose the wrong magnetic order, or give one to a crystal that really has none."], "values": {"electron_mass_mₑ": 1.7, "electron_masses_by_direction_mₑ": {"at 5° from c": 0.73, "at 5° from the normal to the bc plane": 4.8, "along b": 6.1}, "electron_density_of_states_mass_mₑ": 3.1, "effective_density_of_conduction_states_at_300_K_per_cm3": 1.4e+20, "distance_to_the_next_conduction_band_of_its_spin_eV": 0.01, "hole_mass_mₑ": 2.4, "hole_masses_by_direction_mₑ": {"at 2° from c": 1.1, "along b": 4.4, "at 2° from the normal to the bc plane": 12}, "hole_density_of_states_mass_mₑ": 3.7, "effective_density_of_valence_states_at_300_K_per_cm3": 1.8e+20, "distance_to_the_next_valence_band_of_its_spin_eV": 0.04}, "structure": {"cell": {"a": 7.055, "b": 7.326, "c": 8.757, "beta": 107.1}, "sites": [["Na", "2e", 0.2259, 0.25, 0.0609], ["Tl", "2e", 0.2258, 0.25, 0.5526], ["Mn", "2e", 0.7669, 0.25, 0.1778], ["Br", "2e", 0.5368, 0.25, 0.9019], ["Br", "2e", 0.5784, 0.25, 0.3773], ["Br", "4f", -0.013, 0.0075, 0.7748]], "relaxed_in": "r²SCAN+U+rVV10 (U = 1.7 eV on Mn)", "starting_structure": "a calculated one from the Alexandria database"}, "ground_state": {"method": "r²SCAN+U+rVV10", "program": "dft", "energy_above_hull_meV_per_atom": 74, "magnetic_order": "antiferromagnetic"}, "notes_on_the_results": {"notes": ["The magnetic cell is twice as large as the crystal's primitive cell. That folds the bands, so the next band can be the same one, brought from another wavevector."]}, "run_times": {"this_property": ["r²SCAN+U+rVV10 single point with band energies, 8 runs (28 atoms, 48 k-points, spin-polarised): from 22 s (bands at 31 k-points) to 5.2 min (bands at 268 k-points) on 16 vCPUs, summing to 17 min.", "BoltzTraP2, band interpolation and Boltzmann transport (28 atoms, 26 bands, 512 irreducible k-points): 4 s on 4 vCPUs (AMD EPYC).", "Together these used 4.7 vCPU-hours."]}}